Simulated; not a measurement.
{"film": "amorphous InGaZnO₄ of low density (5.53 g/cm³)", "defect": "an oxygen vacancy", "method": "Plane-wave PAW DFT in VASP 6.6.1, with the potentials In_d, Ga_d_GW, Zn, O and H, at 450 eV, in a periodic amorphous cell of about 72 metal atoms, made self-consistent at the one k-point (¼, ¼, ¼). Each run begins with a rough one in PBEsol, which in a charged cell gives a BRMIX warning, as it starts from neutral atoms. Every run is a single point at a structure that r²SCAN relaxed in our DFT code, in a cell that a learned potential had quenched. A defect's structure is a minimum from a search about one site. It needn't be the lowest there, nor its charge the stable one. The cell has one defect for about 100 O, and a uniform background cancels any charge. Its O are matched to the perfect film's by the least movement, which also names any vacant site, and a distance from the defect is from the nearest of that site and its H. The O K edge is the absorption of X-rays by one O's 1s electron, in the dipole approximation, as the mean of three polarisations. The cell is made self-consistent, without spin, with a whole 1s electron or half of one taken from that O and from the cell, in the meta-GGA r²SCAN or LAK. With that density held, the empty levels are found at four special k-points. A line's energy is its level, plus the cost in total energy of the whole hole in the same functional, plus one constant for each method, which puts crystalline ZnO's highest peak at 537.6 eV, the median of seven published spectra, which span 1.1 eV. Lines are Gaussians, 1 eV wide at half height, and there are no vibrations or excitations of a second electron. Everything is for 528 to 548 eV. The edge is where the cross-section first reaches 0.25 Mb, the mean energy is weighted by it, and a peak is a maximum that stands out by 3% of the highest. An initial-state shift is the depth of r²SCAN's 1s level with no hole, less the mean in the perfect cell. For that, the levels of the half of the atoms that lie furthest from the defect are aligned with the perfect cell's. The O is the hydroxyl's, or at a vacancy the one within 4 Å whose level the vacancy changes most, up or down. It's compared with the O at the same site of the perfect film. A film's spectrum would be the mean over all its O. The initial-state shifts aren't corrected for the charged defect's periodic images or background. In, Ga and Zn count as bonded to O within 2.65, 2.35 and 2.5 Å, and to H within 2.45, 2.2 and 2.25, and H to O within 1.3.", "film's_making": "The film is modelled by 8 cubic, periodic and stoichiometric cells of 168 atoms, with no surface and no hydrogen of their own. A learned potential cooled each from a melt, at 10 K/ps from 1,900 to 700 K, in a swollen box that it then released, which left it less dense, with wider voids. r²SCAN relaxed the cells to zero pressure, though a cube keeps a shear stress of about 1 GPa, and aged them: it put a vacancy (neutral, and +2) or a proton at each O, or a hydride beside each metal atom, relaxed, undid that and relaxed again, and kept any form that was over 0.04 eV lower with no O–O or metal–metal bond. A wider search can still find lower ones. A sputtered or ALD film isn't made so, and its structure may differ.", "known_errors": "At three sites in r²SCAN with a whole hole, a 3×3×3 mesh in place of the four k-points changed the cross-section by 1% on average, and moved the edge and peaks by at most 0.1 eV, though a faint peak can come or go. No larger cell was tried, and no second code has repeated a spectrum.", "lab_check": "Six measured peaks of crystalline β-Ga₂O₃, In₂O₃ and Mg(OH)₂ were compared with our nearest ones. On the scale that we had fixed beforehand, from the highest peaks of ZnO and MgO, r²SCAN's with a whole hole were 1.0 eV off on average, or 30% of the peaks' spacing, which misses our bar of 15%. That matched different peaks of MgO, so after seeing the spectra we set the scale here on ZnO alone. On it the miss is 0.5 eV (15%) with a whole hole in either functional, which is no fresh test. Half a hole does as well on the oxides, but gives no separate first peak in the hydroxide. The heights weren't checked, and we found no measured spectrum of a film like these or of a defect.", "series": "O K edges: oxygen vacancies in amorphous InGaZnO₄ of low density (5.53 g/cm³)", "cell": {"name": "cell 3, site 116", "atoms_with_no_defect": "In24 Ga24 Zn24 O96", "side_Å": 13.13, "film's_density_g/cm³": 5.53}, "charge": "+2", "metals_about_the_vacant_site_in_the_perfect_film": "GaZn2", "atoms_within_4_Å_of_the_defect_or_described_below,_by_their_numbers_in_this_cell,_xyz_in_Å": "the vacant site: 0.00 0.00 0.00; O 134: 0.48 2.04 0.56; Zn 60: 1.63 1.25 -0.73; Ga 45: 0.36 0.79 2.10; O 104: 1.98 -0.77 -0.97; Zn 54: 0.64 -2.22 -0.91; O 163: 0.75 -1.02 2.22; O 158: -1.44 0.90 2.36; Zn 53: -0.59 -2.34 1.97; O 100: -0.29 -3.25 0.34; O 78: 1.81 1.56 -2.62; O 114: -0.24 -2.29 -2.81; Ga 47: 3.51 -1.29 0.04; O 80: 1.83 1.39 3.04; Ga 41: -0.29 3.80 0.45; O 136: -2.59 -2.13 2.04; O 119: 3.55 -0.40 1.63; In 9: 2.32 -0.40 -3.18", "O": "atom 104", "is": "the most changed O within 4 Å", "neighbours_(and_how_many_O_each_metal_has)": "Ga at 1.91 Å (4 O), Zn at 1.98 Å (4 O), Zn at 2.06 Å (4 O), In at 2.27 Å (5 O)", "from_the_defect_Å": 2.33, "in_the_perfect_film": "Ga at 1.82 Å (4 O), Zn at 1.99 Å (4 O), In at 2.09 Å (5 O)", "moved_from_there_Å": 0.46, "initial-state_shift_in_r²SCAN_eV": 1.09, "of_which_the_change_from_the_perfect_film_eV": 1.21, "absorption_in_the_perfect_film": {"cross-section_in_Mb_at_every_0.5_eV_from_528_eV": {"r²SCAN, whole hole": "0.00 0.00 0.00 0.00 0.00 0.01 0.03 0.08 0.17 0.32 0.54 0.83 1.00 1.08 1.12 1.05 0.97 0.90 0.77 0.65 0.62 0.61 0.63 0.60 0.53 0.46 0.40 0.37 0.37 0.39 0.41 0.42 0.43 0.43 0.40 0.36 0.33 0.31 0.29 0.28 0.29", "r²SCAN, half a hole": "0.00 0.00 0.00 0.00 0.01 0.02 0.06 0.11 0.19 0.29 0.44 0.64 0.83 0.99 1.06 1.10 1.16 1.14 0.99 0.90 0.84 0.85 0.88 0.82 0.69 0.58 0.51 0.46 0.45 0.46 0.48 0.51 0.55 0.53 0.47 0.43 0.40 0.36 0.34 0.34 0.33", "LAK, whole hole": "0.00 0.00 0.00 0.00 0.00 0.01 0.03 0.09 0.18 0.34 0.58 0.85 1.00 1.09 1.11 1.01 0.92 0.85 0.71 0.61 0.59 0.59 0.59 0.55 0.51 0.45 0.39 0.36 0.36 0.38 0.40 0.40 0.42 0.42 0.39 0.35 0.33 0.30 0.28 0.28 0.29"}, "peaks_in_eV_(and_Mb)": {"r²SCAN, whole hole": "534.9 (1.12), 544.3 (0.43)", "r²SCAN, half a hole": "536.2 (1.17), 538.9 (0.88), 544.1 (0.55)", "LAK, whole hole": "534.8 (1.12), 544.3 (0.42)"}, "edge_eV": {"r²SCAN, whole hole": 532.29, "r²SCAN, half a hole": 532.34, "LAK, whole hole": 532.24}, "mean_energy_eV": {"r²SCAN, whole hole": 538.49, "r²SCAN, half a hole": 538.85, "LAK, whole hole": 538.44}}, "absorption_with_the_defect": {"cross-section_in_Mb_at_every_0.5_eV_from_528_eV": {"r²SCAN, whole hole": "0.00 0.00 0.00 0.00 0.00 0.00 0.00 0.01 0.04 0.17 0.48 0.90 1.30 1.48 1.35 1.13 0.98 0.88 0.82 0.79 0.73 0.63 0.53 0.50 0.47 0.42 0.39 0.37 0.34 0.32 0.33 0.37 0.36 0.33 0.30 0.30 0.29 0.29 0.32 0.34 0.35", "r²SCAN, half a hole": "0.00 0.00 0.00 0.00 0.00 0.00 0.01 0.03 0.10 0.23 0.42 0.67 1.02 1.28 1.33 1.31 1.24 1.14 1.12 1.13 1.02 0.83 0.74 0.73 0.66 0.57 0.50 0.45 0.41 0.41 0.44 0.45 0.44 0.39 0.36 0.34 0.32 0.35 0.37 0.38 0.39", "LAK, whole hole": "0.00 0.00 0.00 0.00 0.00 0.00 0.00 0.01 0.06 0.23 0.59 1.01 1.32 1.39 1.24 1.04 0.91 0.84 0.80 0.75 0.67 0.59 0.50 0.48 0.46 0.42 0.38 0.35 0.32 0.31 0.32 0.35 0.34 0.32 0.29 0.29 0.30 0.30 0.32 0.34 0.36"}, "peaks_in_eV_(and_Mb)": {"r²SCAN, whole hole": "534.5 (1.48), 543.6 (0.37)", "r²SCAN, half a hole": "534.9 (1.33), 543.4 (0.45)", "LAK, whole hole": "534.4 (1.40), 543.6 (0.35)"}, "edge_eV": {"r²SCAN, whole hole": 532.67, "r²SCAN, half a hole": 532.55, "LAK, whole hole": 532.53}, "mean_energy_eV": {"r²SCAN, whole hole": 538.25, "r²SCAN, half a hole": 538.57, "LAK, whole hole": 538.19}}, "change_from_the_perfect_film_eV": {"edge": {"r²SCAN, whole hole": 0.38, "r²SCAN, half a hole": 0.21, "LAK, whole hole": 0.29}, "mean energy": {"r²SCAN, whole hole": -0.23, "r²SCAN, half a hole": -0.27, "LAK, whole hole": -0.24}}, "run_times": ["r²SCAN ground state, with core levels and field gradients, in VASP, 2 runs (167 to 168 atoms): 673 to 896 s each on 16 vCPUs (AMD EPYC, Intel Xeon).", "r²SCAN single point with a core hole, and its absorption at that density, in VASP, 2 runs (167 to 168 atoms): 1,881 to 2,439 s each on 16 vCPUs (AMD EPYC, Intel Xeon).", "r²SCAN single point with half a core hole, and its absorption at that density, in VASP, 2 runs (167 to 168 atoms): 1,838 to 2,770 s each on 16 vCPUs (AMD EPYC, Intel Xeon).", "LAK single point with a core hole, and its absorption at that density, in VASP, 2 runs (167 to 168 atoms): 3,018 to 4,975 s each on 16 vCPUs (AMD EPYC).", "LAK ground state, with core levels and field gradients, in VASP, 2 runs (167 to 168 atoms): 662 to 741 s each on 16 vCPUs (AMD EPYC, Intel Xeon)."]}